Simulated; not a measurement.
{"property": "XPS core-level shifts at a defect", "host": "zinc-blende InP", "formula": "InP", "space_group": "F-43m", "defect": "Mg on a site of In next to N on a site of P", "symbol": "Mg_In–N_P(-1)", "charge": -1, "series": ["Core-level shifts of Mg in zinc-blende InP", "Core-level shifts of N in zinc-blende InP", "Core-level shifts of the host's atoms around a guest on a site of In next to N on a site of P in zinc-blende InP"], "method": "Every value is calculated by DFT, and not measured, in the plane-wave PAW program VASP 6.6.1. The cell has 216 sites, on a lattice from r²SCAN in our DFT code, with one mean-value k-point, a cutoff of 410 eV and the PAW files In, Mg_GW, N and P_GW. The In that gets a hole has In_d instead, whose d shell is in the valence, both with the hole and without, but not in the relaxation or the table of atoms. The start is the lowest state of this charge in an earlier search of many sites, shapes and spins, in r²SCAN and HSE06. Its relaxation is in the meta-GGA r²SCAN, as a closed shell. That state's bonds, charges and core levels are used to choose at most three atoms, within 5.5 Å of the defect. On that structure, r²SCAN, the screened hybrid HSE06 and the GGA PBEsol give each one's binding energy as the difference of two total energies (ΔSCF), without and with a whole core hole. Its electron leaves the cell, the valence electrons relax, and the atoms and the other core electrons are held. The hole has no spin, and there is no spin–orbit coupling. Such an energy holds a constant of the PAW file, so only its shift is given, from a reference in the same supercell. Our own code aligns each cell with the perfect one by its far atoms' core levels, and takes out the potential of a charged defect's images, as Kumagai and Oba's point charges (Phys. Rev. B 89, 195205) in the crystal's calculated static permittivity. Bader charges are from critic2, with the smooth valence density summed in the whole density's basins, so they can differ from all-electron ones. The warm-ups start from neutral atoms' density, which in a charged cell draws a harmless warning from VASP's mixer (BRMIX).", "definitions": "A positive shift is to a higher binding energy. It's that between two peaks of one sample, with one Fermi level, in the limit of few defects. A defect that moves the Fermi level also moves all the peaks together, which isn't counted. A charged defect's own potential is counted, with no screening by free carriers or by a nearby defect of the other sign. The initial-state part is from the Kohn–Sham core level in the ground state, and the screening part is the rest, which is negative where the electrons screen the hole better than at the reference. The final state is the one that an SCF with a closed shell reached, and there are no satellites, widths or intensities. Few atoms lie beside a dilute defect, so a shift doesn't show that its peak could be seen. A small v is a vacancy.", "lab_check": "This method missed its lab check, whose mark was a mean miss of 25%. On 36 shifts of a host's atom with one or two known bonds changed, r²SCAN's mean miss was 0.63 eV, or 56% of the measured shifts' mean size (59% in HSE06 and 52% in PBEsol). Of the 34 that were measured at 0.3 eV or more, it gave 33 the right sign and 1 almost no shift, but it gave the smaller shift of Si–H in silicon the wrong sign. All are lines of O, C, Si, Ge or As, so no metal's line was checked, and none was measured at a lone defect in a bulk crystal. They are of the same bond at a surface, at an interface or in a film, where its strain, screening and charge differ. Our shift was too large in 13 of the 14 where our defect was charged (mostly O–H), and too small in 15 of the 22 where it was neutral. On 6 shifts between two forms of a guest, mostly in heavily doped or implanted samples, r²SCAN's mean miss was 2.55 eV (89%), with every sign right. Most of that miss is from two shifts in SiO₂ between forms of opposite charge, which it made about 2.5 times too large.", "known_error": "In our tests in r²SCAN, a cell about twice as large moved 35 shifts at 16 charged defects by a mean 0.02 eV (1.5% of their mean size) and at most 0.08, and 12 shifts at 6 neutral ones by a mean 0.04 eV (6%) and at most 0.15, at a deep defect in silicon. A cutoff of 600 eV with harder PAW files for the light elements moved 20 shifts by a mean 0.01 eV (0.7%). Like atoms' core levels in the perfect cells differ by up to 0.04 eV, and mostly by under 0.01, so a shift of under 0.1 eV means little. Searching 61 defects again, with three times the random moves, found a lower state at 7 of their 183 stable charges (4%).", "notes": ["With one k-point, atoms that should be alike beside a deep defect in silicon can differ in their places and shifts, and the most shifted of them is the one given. This host's narrow gap probably gives it the same error.", "In our test on one pair of gas molecules, the frozen core of this PAW file for Mg made the Mg 2p shift 13% larger than all-electron ΔSCF's in PySCF."], "lines": [{"line": "Mg 2p", "atom": "Mg1", "which": "the defect's own Mg", "neighbours_in_r²SCAN": "1 N at 2.10 Å and 3 P at 2.57 Å", "Bader_charge_in_r²SCAN_e": 1.58, "against": "the line of Mg_In(-1) in the same crystal", "shift_eV": {"r²SCAN": 0.33, "HSE06": 0.34, "PBEsol": 0.3}, "agreement_between_methods": "The three methods agree on the sign. They span 0.04 eV, or 12% of their mean size.", "parts_in_r²SCAN_eV": {"initial_state": 0.2, "screening": 0.13}, "alignment_and_images_included_in_r²SCAN_eV": -0.03, "reference_sites_in_r²SCAN": [{"neighbours": "4 P at 2.51 Å", "Bader_charge_e": 1.55}]}, {"line": "N 1s", "atom": "N2", "which": "the defect's own N", "neighbours_in_r²SCAN": "1 Mg at 2.10 Å and 3 In at 2.23 Å", "Bader_charge_in_r²SCAN_e": -1.45, "against": "the line of N_P(0) in the same crystal", "shift_eV": {"r²SCAN": -0.55, "HSE06": -0.58, "PBEsol": -0.54}, "agreement_between_methods": "The three methods agree on the sign. They span 0.04 eV, or 7% of their mean size.", "parts_in_r²SCAN_eV": {"initial_state": -0.7, "screening": 0.15}, "alignment_and_images_included_in_r²SCAN_eV": -0.19, "reference_sites_in_r²SCAN": [{"neighbours": "4 In at 2.25 Å", "Bader_charge_e": -1.27}]}, {"line": "In 3d", "atom": "In5", "which": "the In whose bonds the defect changes most, or one of several such, which is on or near a site of its own, 2.2 Å from the nearest part of the defect", "neighbours_in_r²SCAN": "1 N at 2.23 Å and 3 P at 2.59 to 2.60 Å", "Bader_charge_in_r²SCAN_e": 0.96, "against": "the line of In in the perfect crystal", "shift_eV": {"r²SCAN": -0.13, "HSE06": -0.12, "PBEsol": -0.14}, "agreement_between_methods": "The three methods agree on the sign. They span 0.02 eV, or 15% of their mean size.", "parts_in_r²SCAN_eV": {"initial_state": -0.23, "screening": 0.1}, "alignment_and_images_included_in_r²SCAN_eV": -0.22, "reference_sites_in_r²SCAN": [{"neighbours": "4 P at 2.56 Å", "Bader_charge_e": 0.82}]}], "structure_in_r²SCAN": {"shape": "One Mg lies 0.46 Å from a 4-fold site of In, with 1 N at 2.10 Å and 3 P at 2.57 Å. One N lies on a 4-fold site of P, with 1 Mg at 2.10 Å and 3 In at 2.23 Å. Those two atoms are 2.10 Å apart.", "largest_force_eV_per_Å": 0.02, "triplet_above_the_closed_shell_at_this_structure_and_k_point_eV": 1.62, "references": {"Mg_In(-1)": "One Mg lies on a 4-fold site of In, with 4 P at 2.51 Å.", "N_P(0)": "One N lies on a 4-fold site of P, with 4 In at 2.25 Å."}, "primitive_cell_Å": ["2.9534 -2.9534 0.0000", "-2.9534 0.0000 -2.9533", "2.9534 2.9534 0.0000"], "supercell_matrix": [[-3, -6, -3], [-3, 0, 3], [-3, 0, -3]], "nearest_image_Å": 17.7}, "run_times": ["r²SCAN relaxation in VASP, with core levels and a triplet's single point, 3 runs (216 atoms): 1,974 to 2,936 s each on 16 vCPUs (AMD EPYC).", "r²SCAN relaxation of the perfect cell in VASP, with core levels (216 atoms): 463 s on 16 vCPUs (Intel Xeon).", "r²SCAN single point in VASP, and its Bader charges in critic2, 4 runs (216 atoms): 436 to 913 s each on 16 vCPUs (AMD EPYC, Intel Xeon).", "r²SCAN single points without a core hole and with each, in VASP, from a semilocal warm-up, 6 runs (216 atoms): 952 to 3,533 s each on 16 vCPUs (AMD EPYC, Intel Xeon).", "HSE06 single point without a core hole, in VASP, from a semilocal warm-up, 6 runs (216 atoms): 1,694 to 4,137 s each on 16 vCPUs (AMD EPYC, Intel Xeon).", "HSE06 single point with a core hole, in VASP, from a semilocal warm-up, 7 runs (216 atoms): 1,956 to 4,200 s each on 16 vCPUs (AMD EPYC, Intel Xeon).", "PBEsol single points without a core hole and with each, in VASP, from a semilocal warm-up, 6 runs (216 atoms): 555 to 897 s each on 16 vCPUs (AMD EPYC).", "PBEsol single point without a core hole, in VASP, from a semilocal warm-up (216 atoms): 196 s on 16 vCPUs (Intel Xeon)."]}